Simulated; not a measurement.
{"formula": "RaSrEuBiO6", "space_group": "P-1", "property": "relaxed structure and formation energy", "method": {"name": "r²SCAN", "program": "dft", "known_error": "On oxides and halides in our tests, it missed measured formation enthalpies by 0.07 eV per atom and volumes by 1% on average."}, "notes": ["DFT took every step of the relaxation. No distortion of lower symmetry was looked for, except any that an order of spins or orbitals brings, so the crystal may be unstable against one.", "The values with spin–orbit coupling rest on a further run, with no atom moved and the spins started along c. All the others leave it out. In our tests on four compounds of Pb, formation energies lay 0.12 eV per atom below measured enthalpies on average without the coupling, and 0.03 below with it.", "The hull is built from a list of measured and predicted phases of these elements, in the same method. Most of those were relaxed by a learned potential and then loosely by DFT, which in a few left the potential's cell as it was.", "Without spin–orbit coupling, which lowers free atoms of Tl, Pb, Bi and Po, the cohesive energy is too high.", "A label such as Eu1 counts that element's sites, in the structure's order.", "Rough estimates, from structures that learned potentials relaxed, put some other structures of this formula higher, and DFT didn't calculate them.", "Nearly all the compounds of Ra from which the hull is built are copies of like elements' compounds, so a missing competing phase is likelier than usual.", "r²SCAN puts Eu's filled 4f levels too high, which narrows the gap of a compound of divalent Eu or closes it, and its volume can be 5% too small. It also binds trivalent Eu too weakly, by about 0.6 eV for each Eu atom beyond its usual error, in our test against measurement.", "Radium has no stable isotope, so this crystal is radioactive.", "Beside the open 4f shell of trivalent Ce, Eu or Yb, the gap in r²SCAN usually opens at the 4f levels, and was 4 to 8 times too narrow in our tests on five oxides.", "r²SCAN can choose the wrong magnetic order, or give one to a crystal that really has none."], "caution": "Some of these results are doubtful; see the notes after them.", "structure": {"cell": {"a": 6.11, "b": 6.116, "c": 8.612, "alpha": 89.74, "beta": 89.9, "gamma": 89.89}, "sites": [["Ra", "2i", 0.0046, 0.5133, 0.2503], ["Sr", "2i", 0.5005, 0.0242, 0.2493], ["Eu", "1a", 0, 0, 0], ["Eu", "1h", 0.5, 0.5, 0.5], ["Bi", "1b", 0, 0, 0.5], ["Bi", "1e", 0.5, 0.5, 0], ["O", "2i", 0.0774, -0.0179, 0.7398], ["O", "2i", 0.217, 0.2641, 0.4795], ["O", "2i", 0.2308, 0.2873, 0.0144], ["O", "2i", 0.2698, 0.7925, 0.453], ["O", "2i", 0.2994, 0.7759, 0.0451], ["O", "2i", 0.4534, 0.5525, 0.7598]], "relaxed_in": "r²SCAN", "before_relaxation": {"source": "a guess, made by putting other elements into another crystal's structure, with its cell estimated from like compounds, by learned potentials and a fit to DFT's volumes", "space_group": "P-1", "cell": {"a": 6.085, "b": 6.173, "c": 8.663, "alpha": 89.78, "beta": 89.75, "gamma": 89.99}, "sites": [["Ra", "2i", 0.0073, 0.5267, 0.2495], ["Sr", "2i", 0.4908, 0.036, 0.2505], ["Eu", "1a", 0, 0, 0], ["Eu", "1h", 0.5, 0.5, 0.5], ["Bi", "1b", 0, 0, 0.5], ["Bi", "1e", 0.5, 0.5, 0], ["O", "2i", 0.0881, 0.0024, 0.7395], ["O", "2i", 0.2096, 0.2717, 0.4618], ["O", "2i", 0.2221, 0.2947, 0.0315], ["O", "2i", 0.2749, 0.7953, 0.4505], ["O", "2i", 0.3032, 0.7804, 0.0497], ["O", "2i", 0.4323, 0.5426, 0.7601]]}}, "values": {"formation_energy_eV_per_atom": -2.419, "energy_above_hull_meV_per_atom": 27, "cohesive_energy_eV_per_atom": 4.9, "band_gap_eV": 0.47, "gap_is_direct": false, "least_direct_gap_eV": 0.6, "density_g_per_cm3": 7.95, "volume_Å3_per_atom": 16.09, "magnetic_order": "ferromagnetic", "kind_of_order_is_decided_in_this_method": true, "net_moment_μB_per_formula_unit": 6.0, "formation_energy_with_spin_orbit_eV_per_atom": -2.379, "band_gap_with_spin_orbit_eV": 0.45, "dimensions_of_bonding": 3, "is_polar": false, "nearest_neighbours_Å": {"Bi–O": 2.1, "Eu–O": 2.26, "Sr–O": 2.58, "Ra–O": 2.81}, "neighbours": {"Ra": "10 O at 2.81 to 3.34 Å [2 more O at 3.58 to 3.62 Å]", "Sr": "8 O (4 at 2.58 to 2.65 and 4 at 3.01 to 3.14 Å) [2 more O at 3.39 Å]", "Eu1 and Eu2": "6 O at 2.26 to 2.32 Å [EuO₆ octahedron, angles 86 to 94°]", "Bi1 and Bi2": "6 O at 2.10 to 2.12 Å [BiO₆ octahedron]", "O1": "1 Bi at 2.12 Å, 1 Eu at 2.29 Å, 1 Sr at 2.58 Å and 2 Ra at 3.07 and 3.13 Å", "O2 and O3": "1 Bi at 2.10 Å, 1 Eu at 2.26 Å, 2 Ra at 2.81 to 3.02 Å and 1 Sr at 3.01 to 3.06 Å", "O4 and O5": "1 Bi at 2.12 Å, 1 Eu at 2.31 to 2.32 Å, 2 Sr (1 at 2.64 to 2.65 and 1 at 3.06 to 3.14 Å) and 1 Ra at 2.94 to 2.99 Å", "O6": "1 Bi at 2.11 Å, 1 Eu at 2.28 Å, 1 Sr at 2.61 Å and 2 Ra at 2.83 and 3.34 Å"}, "shortest_distances_of_other_pairs_Å": {"Sr–Bi": 3.61, "Sr–Eu": 3.63, "Ra–Eu": 3.67, "Ra–Bi": 3.68}, "lowest_mixture_of_other_formulas": [{"formula": "Sr2EuBiO6", "space_group": "P2_1/c", "share_of_atoms": 0.5, "formation_energy_eV_per_atom": -2.471, "structure_is_from": "the Materials Project"}, {"formula": "Ra2EuBiO6", "space_group": "C2/m", "share_of_atoms": 0.5, "formation_energy_eV_per_atom": -2.42, "structure_is_by_analogy": true}], "energy_above_that_mixture_meV_per_atom": 27}, "notes_on_the_results": {"notes": ["Through its 10 O, Ra shares faces with 1 Sr, 2 Eu and 2 Bi, edges with 2 Ra, 2 Sr, 2 Eu and 2 Bi, and corners with 4 Ra and 5 Sr. Through its 8 O, Sr shares faces with 1 Ra, 1 Eu and 1 Bi, edges with 2 Ra, 2 Sr, 2 Eu and 2 Bi, and corners with 5 Ra, 1 Eu and 1 Bi. Through its 6 O, Eu1 shares faces with 2 Ra, edges with 2 Ra and 4 Sr, and corners with 6 Bi. Through its 6 O, Eu2 shares faces with 2 Ra and 2 Sr, edges with 2 Ra, and corners with 2 Sr and 6 Bi. Through its 6 O, Bi1 shares faces with 2 Ra, edges with 2 Ra and 4 Sr, and corners with 6 Eu. Through its 6 O, Bi2 shares faces with 2 Ra and 2 Sr, edges with 2 Ra, and corners with 2 Sr and 6 Eu.", "The formation energy is relative to bcc Ra, fcc Sr (ferromagnetic in r²SCAN, unlike the real metal; the moments lower that metal by about 8 meV per Sr atom), distorted bcc Eu (antiferromagnetic in r²SCAN), rhombohedral Bi and O₂ molecules.", "The relaxed crystal is itself among the listed phases, one built by analogy with a form of BaSrEuBiO₆.", "Its Eu has a moment of about 6 μB, which marks it as trivalent, or nearly so. The real trivalent ion has no moment in its ground state, since its orbital moment, which is left out here, cancels its spin. r²SCAN also puts its one empty majority-spin 4f level at or just above the Fermi level, which closes any real gap or makes it far too narrow.", "The band gap is indirect, from the zone-boundary point k = (0.5, 0, 0.5) to the zone-boundary point k = (0.5, 0.5, 0.5). Both edges of the gap belong to the majority spin. The least direct gap within one spin lies at the zone-boundary point k = (0.5, 0, 0.5). Here k is in the reciprocal axes of the conventional cell.", "Spin–orbit coupling changes the gap by at most a third, and on average narrows the direct gaps by under a third of the least one, so the bands are taken not to be inverted by it."]}, "run_times": {"relaxation_and_ground_state": ["r²SCAN single point, 16 runs (spin-polarised): from 82 s (20 atoms, 64 k-points, light settings) to 12 min (20 atoms, 192 k-points) on 16 vCPUs (Intel Xeon), summing to 67 min.", "r²SCAN single point, 4 runs (spin-polarised): from 9.4 min (80 atoms, 16 k-points, light settings) to 2.4 h (80 atoms, 48 k-points) on 32 vCPUs (Intel Xeon), summing to 3.4 h.", "r²SCAN relaxation, with its SCF unconverged, 4 runs (spin-polarised): from 2.7 min (20 atoms, 60 k-points) to 1.7 h (80 atoms, 48 k-points) on 16 vCPUs (Intel Xeon), summing to 2.5 h.", "r²SCAN relaxation, 4 runs (spin-polarised): from 18 min (20 atoms, 60 k-points, 8 steps) to 2.3 h (40 atoms, 96 k-points, 13 steps) on 32 vCPUs (Intel Xeon), summing to 6.2 h.", "r²SCAN single point, with its SCF unconverged, 3 runs (spin-polarised): from 12 min (40 atoms, 96 k-points) to 78 min (80 atoms, 48 k-points) on 16 vCPUs (Intel Xeon), summing to 1.9 h.", "r²SCAN single point with band energies, with its SCF unconverged, 2 runs (20 atoms, 192 k-points, bands at 225 k-points, spin-polarised): 4.9 to 17 min each on 16 vCPUs.", "r²SCAN single point with band energies (20 atoms, 192 k-points, bands at 225 k-points, spin-polarised): 11 min on 32 vCPUs (Intel Xeon).", "r²SCAN single point with band energies, 2 runs (20 atoms, spin-polarised): 2.6 min (36 k-points, bands at 21 k-points) and 12 min (192 k-points, bands at 81 k-points) on 16 vCPUs (Intel Xeon).", "r²SCAN+SOC single point with band energies, 2 runs (20 atoms, 36 k-points): 31 min (bands at 21 k-points) and 66 min (with a search for the band edges over many further k-points) on 16 vCPUs (Intel Xeon).", "Together these used 434 vCPU-hours."]}}